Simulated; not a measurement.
{"property": "adsorption energy", "adsorbate": "C4F8", "adsorbate_name": "octafluorocyclobutane", "adsorbate_formula": "C4F8", "surface": "bare θ-TaN(0001), ending in Ta", "series": ["Adsorption of the fluorocarbons on bare θ-TaN(0001), ending in Ta, changing the carbon frame"], "definition": "The energy of the slab with one adsorbate, less those of the relaxed clean slab and the free adsorbate, so that a negative one means binding. It has no zero-point, thermal or spin–orbit term.", "method": "Plane-wave PAW DFT, with a dipole correction and Gaussian smearing of 0.2 eV, extrapolated to none. r²SCAN+rVV10 relaxed the slabs at a cutoff of 570 eV with a shifted 2×2 mesh, and their energies are single points with a shifted 3×3 mesh. rev-vdW-DF2 and vdW-DF2 each relaxed the lowest structure and its references again, with no search of its own (so a looser form may be lower in it) and with the slab scaled to its own lattice, at 510 eV (570 for vdW-DF2). The free adsorbate is in a box, at Γ with 0.01 eV of smearing, relaxed from a conformer that the learned potential OrbMol chose. The DFT code's cutoffs are the middle of a smooth edge, and its single points have its search for lower electronic states. The slab's runs have no spin.", "slab": "The slab was cut from the bulk crystal, with 7 atomic layers, and Ta outermost on both sides. The lowest 3 are held at the bulk's places. Its cell has 48 Ta and 36 N, and one adsorbate on one side, which is 1.12 per nm².", "search": "The learned potential PET-MAD with D3 and another learned potential proposed poses from 240 starts and 48 further moves. DFT took a few steps in 10 trials, and went on to relax 5. The search was for the whole molecule, and didn't look for its reactions, whose products may lie much lower. Starts were put in contact, so a barrier may lie between the gas and a structure here.", "known_errors": "Against 5 measured energies of small molecules on RuO₂, IrO₂ and TiN, r²SCAN+rVV10 failed our check. It missed them by 0.47 eV on average (41% of their mean), mostly binding too strongly. The other methods' errors in the energies were 31% in rev-vdW-DF2, 17% in vdW-DF2 and 36% in RPBE. None of those adsorbates had F. Against the RPA on its own structures, on Cu, Ru, Mo and TiN, r²SCAN+rVV10 bound molecules more strongly by 0.42 eV on average (44%, in 38 cases), and atoms and radicals by 0.45 eV (12%, in 17). rev-vdW-DF2 did so by 21% and 13%. In 70 random cases, two searches that were at least as thorough as this one differed by over 0.05 eV in five (by up to 1.2 eV, or about 50%), and in a sixth only one of them found a minimum with the molecule whole. So a lower structure is missed in a few per cent or more. In 25 cases, 1.3 to 2 times the area moved the energy by 0.02 eV on average (1%), and 0.19 at most. On ten metallic faces two more held layers moved CO's and O's energies by 0.06 eV on average (2%), and by 0.13 at most.", "notes": ["θ-TaN has the structure of WC, and isn't the usual hexagonal phase, ε. Barrier films are mostly cubic or amorphous.", "The energies here count from a higher, metastable form."], "adsorption_energy_eV": {"r²SCAN+rVV10": -0.37, "rev-vdW-DF2": -0.26, "vdW-DF2": -0.29}, "agreement": "The 3 functionals agree on the sign. They span 0.11 eV, or 30% of r²SCAN+rVV10's value.", "lower_product_from_another_start": {"about": "So in r²SCAN+rVV10 the whole adsorbate is at best metastable. The barrier to this wasn't calculated and may be high, and other products may lie lower.", "binding": "It is split into C4F6 (with no bond to the surface) and 2 × F (bonded to the surface's Ta). Within the adsorbate 2 C–F bonds opened.", "energy_from_the_same_zero_eV": {"r²SCAN+rVV10": -5.27, "rev-vdW-DF2": -4.72, "vdW-DF2": -5.23}}, "in_r²SCAN+rVV10": {"geometry": {"about": "A bond here is a distance within 0.4 Å of the sum of two covalent radii, or 0.3 Å with H.", "binding": "No atom of it is within bonding distance of the surface, and it has no ordinary hydrogen bond.", "pair_that_comes_nearest_to_a_bond_ang": {"adsorbate F to surface Ta": 3.29}, "height_of_its_lowest_F_over_the_outermost_Ta_ang": 3.28, "largest_move_in_the_slab_but_for_H_ang": {"Ta": 0.0}, "shortest_distance_to_its_periodic_images_ang": 6.09}, "parts_of_the_energy_eV": {"straining_the_slab": 0.0, "straining_the_adsorbate": 0.01, "between_its_periodic_images_without_the_slab": 0.0, "joining_the_two_in_those_shapes": -0.38}, "rVV10's_term_within_the_whole_eV": -0.32, "bader_charges_e": {"net_on_the_adsorbate's_atoms": -0.1}, "dipole_of_the_free_adsorbate_debye": 0.0, "work_function_clean_and_covered_eV": [5.23, 4.98], "d_band_centre_of_the_clean_site_from_the_fermi_level_eV": {"Ta": 1.42}, "structure": {"about": "In Å, from the slab's nearest atom, with z along the outward normal.", "cell_ang": [[10.15, 0.0, 0.0], [-5.075, 8.79, 0.0], [0.0, 0.0, 30.0]], "adsorbate": ["F -1.97 1.46 3.64", "C -1.05 1.46 4.61", "F -1.63 1.46 5.81", "C 0.06 2.57 4.48", "F 0.05 3.18 3.28", "F 0.06 3.49 5.45", "C 1.17 1.47 4.60", "F 1.76 1.47 5.80", "F 2.09 1.47 3.63", "C 0.06 0.36 4.48", "F 0.06 -0.25 3.28", "F 0.07 -0.56 5.45"], "nearest_atoms_of_the_slab": ["Ta 0.00 0.00 0.00", "Ta 0.00 2.93 0.00", "Ta 2.54 1.47 0.00", "Ta -2.54 1.47 0.00", "Ta 0.00 -2.93 0.00", "Ta 0.00 5.86 0.00", "Ta 2.54 -1.47 0.00", "Ta 2.54 4.40 0.00", "Ta -2.54 4.40 0.00", "Ta -2.54 -1.46 0.00"]}}, "as_the_other_functionals_relaxed_it": {"rev-vdW-DF2": {"lattice_longer_by_percent": 0.3, "distance_from_its_F_to_Ta_ang": 3.48}, "vdW-DF2": {"lattice_longer_by_percent": 2.7, "distance_from_its_F_to_Ta_ang": 3.56}}, "orbital_levels_from_the_vacuum_eV": {"about": "An empty level within 1.2 eV of the vacuum is left out.", "r²SCAN+rVV10": {"free_adsorbate": {"highest_filled": -8.22, "lowest_empty": -1.9}}}, "runs_below": "They are those on the slab with its adsorbate, and any that ran out of memory. The references' had like inputs, and are left out with their warnings. The first steps were stopped after six on purpose, which the DFT code can call a failure.", "run_times": ["relaxations with a learned potential, and not DFT (96 atoms): 25 s on one shared H100.", "search for poses with the learned potential PET-MAD-S 1.6.0 and D3 (96 atoms): 674 s on 16 vCPUs (Intel Xeon).", "r²SCAN+rVV10 first steps from several poses in the DFT code, 3 runs (96 atoms): 1,087 to 3,601 s each on 8 vCPUs (AMD EPYC, Intel Xeon).", "r²SCAN+rVV10 relaxation, 4 runs (96 atoms): 197 to 827 s each on 8 vCPUs (AMD EPYC, Intel Xeon).", "run in the DFT code that needed more memory, 2 runs: 762 to 1,205 s each on 8 vCPUs (AMD EPYC, Intel Xeon).", "r²SCAN+rVV10 single point (96 atoms): 420 s on 16 vCPUs (AMD EPYC).", "r²SCAN+rVV10 single point, 2 runs (96 atoms): 1,401 to 2,589 s each on 8 vCPUs (Intel Xeon).", "rev-vdW-DF2 relaxation, 2 runs (96 atoms): 367 to 979 s each on 8 vCPUs (AMD EPYC, Intel Xeon).", "rev-vdW-DF2 single point, 2 runs (96 atoms): 188 to 306 s each on 8 vCPUs (Intel Xeon).", "vdW-DF2 relaxation, 2 runs (96 atoms): 1,010 to 1,308 s each on 8 vCPUs (Intel Xeon).", "vdW-DF2 single point, 2 runs (96 atoms): 194 to 357 s each on 8 vCPUs (AMD EPYC, Intel Xeon)."]}